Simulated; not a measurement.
{"formula": "NbMoSe4", "space_group": "P-6m2", "property": "magnetic ground state among collinear orders", "method": {"name": "r²SCAN+rVV10", "program": "dft", "known_error": "On metals with no moment on V to Ni or in an f shell in our tests, it told rightly whether a magnet has a net moment or is an antiferromagnet in 4 of 7, gave moments to 7 of 18 that have no magnetic order, and made weak magnets' moments several times too large. Its competing phases and elements may have used any of our builds. Put on one zero, their energies agreed within 0.13 meV per atom in nine of ten, but about one magnetic run in fifty ended in another state."}, "notes": ["The moments are spins alone, and a site's is that within a sphere whose radius is about 0.4 of its atom's shortest bond.", "r²SCAN+rVV10 can give a metal moments that are too large, or that the real one lacks, and can choose the wrong order."], "caution": "Some of these results are doubtful; see the notes after them.", "values": {"magnetic_order": "antiferromagnetic", "kind_of_order_is_decided_in_this_method": true, "net_moment_μB_per_formula_unit": 0.0, "site_moments_μB": {"Nb": [0.48, -0.48, 0.15, -0.15]}, "list_of_orders": [{"order": "the ground state's order (spins opposed in all of the Nb–Nb pairs at 5.87 Å and none at 13.02 Å)", "energy_meV_per_magnetic_atom": -9.2}, {"order": "spins opposed in none of the Nb–Nb pairs at 5.87 Å and all at 13.02 Å (0.5 μB on Nb)", "energy_meV_per_magnetic_atom": -0.2}, {"order": "parallel spins (0.5 μB on Nb)", "energy_meV_per_magnetic_atom": 0}, {"order": "no moments", "energy_meV_per_magnetic_atom": 87}]}, "structure": {"cell": {"a": 3.385, "c": 13.02}, "sites": [["Nb", "1a", 0, 0, 0], ["Mo", "1d", "1/3", "2/3", 0.5], ["Se", "2g", 0, 0, 0.3748], ["Se", "2h", "1/3", "2/3", 0.1303]], "relaxed_in": "r²SCAN+rVV10", "starting_structure": "a calculated one from the Open Quantum Materials Database"}, "ground_state": {"method": "r²SCAN+rVV10", "program": "dft", "energy_above_hull_meV_per_atom": 16}, "notes_on_the_results": {"notes": ["By their coarse meshes of k-points, the list's energies can be several meV off.", "Spins are parallel out to 3.39 Å, and opposed in all of the Nb–Nb pairs at 5.86 Å and in 2/3 at 6.77 Å. The spins form alternating (100) layers, 5.9 Å apart.", "This is the lowest state found from eight collinear starts. The list's distances and energies, per magnetic atom, are from rougher runs with fewer k-points, on the structure relaxed from parallel spins. With the two compared states relaxed and with the full k-points, this state lies 13.8 meV per magnetic atom below parallel spins. The atoms that count as magnetic here are half of the Nb.", "In its magnetic order, a distortion shifts atoms by up to 0.01 Å, which is averaged out in the structure that is given.", "The ground state's bands, in r²SCAN+rVV10, touch or overlap only slightly, and that functional can close a real gap."]}}